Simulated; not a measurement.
{"material": "amorphous Hf₅₁La₂₉Sc₂₀ oxynitride with 19% N", "nominal_atomic_percent": {"Hf": 19.59, "La": 11.14, "N": 11.7, "O": 49.88, "Sc": 7.68}, "how_its_cells_were_made": "The learned potential PET-MAD-S 1.6 cooled 6 melts of about 100 atoms (starting temperature 4300 to 4500 K) at 94 to 300 K/ps, with its pressure corrected to DFT's, to 45% of their starting temperature, and then to 300 K in a few ps. VASP, in r²SCAN+rVV10 without spin, then relaxed each glass's atoms and volume at 0 K. Springs kept the hot anions from pairing. So fast a quench leaves more disorder than a real glass has, and the composition may really crystallise or unmix.", "cell": "Number 5 of 6. One cell's values scatter about the glass's.", "atoms_in_the_cell": {"Hf": 19, "La": 11, "N": 11, "O": 50, "Sc": 8}, "structure": {"method": "A learned potential's quench, last relaxed in r²SCAN+rVV10 by our DFT code.", "cubic_cell_side_angstrom": 11.018, "positions_angstrom": {"Hf": [[3.51, 10.53, 10.5], [0.49, 0.2, 9.29], [5.28, 1.99, 0.41], [10.66, 0.19, 1.77], [5.69, 8.16, 1.11], [7.67, 3.2, 4.59], [0.77, 8.54, 0.73], [0.08, 9.26, 4.32], [6.86, 7.63, 8.44], [1.84, 2.24, 0.61], [1.27, 5.6, 10.91], [6.02, 8.77, 4.9], [6.75, 5.54, 2.65], [4.73, 2.85, 5.38], [0.33, 6.14, 2.87], [10.39, 3.23, 9.69], [5.94, 5.77, 5.99], [3.24, 7.56, 9.27], [10.12, 4.32, 6.2]], "La": [[5.52, 0.35, 7.75], [2.13, 5.71, 5.76], [7.32, 3.49, 8.28], [8.83, 10.78, 6.57], [3.19, 0.04, 3.28], [3.29, 7.59, 3.15], [5.35, 5.17, 10.65], [10.75, 7.79, 8.2], [2.96, 3.29, 8.47], [1.2, 1.35, 6.11], [7.99, 10.71, 10.27]], "N": [[10.8, 1.47, 10.96], [7.0, 7.6, 6.39], [10.37, 6.92, 1.06], [6.06, 3.77, 1.38], [1.42, 7.59, 10.0], [5.79, 4.43, 4.24], [8.06, 4.94, 5.87], [1.11, 9.73, 2.46], [4.99, 6.36, 1.88], [8.56, 3.88, 10.51], [7.03, 1.15, 0.93]], "O": [[5.45, 7.58, 10.06], [10.57, 6.23, 6.5], [0.31, 1.86, 8.23], [1.19, 3.78, 6.64], [9.29, 1.58, 2.46], [3.63, 2.37, 3.79], [0.45, 4.35, 1.59], [9.61, 2.65, 5.04], [7.7, 1.15, 8.39], [2.04, 9.96, 5.01], [6.96, 9.6, 8.4], [9.88, 7.44, 3.63], [7.23, 7.23, 3.74], [2.66, 5.28, 3.54], [1.06, 1.64, 2.48], [8.47, 4.18, 2.88], [3.64, 1.7, 6.72], [11.01, 4.71, 4.26], [1.24, 7.42, 4.33], [3.81, 8.89, 0.6], [4.72, 9.91, 5.99], [7.34, 10.23, 4.81], [8.6, 7.2, 9.2], [6.69, 1.69, 3.73], [1.5, 10.21, 10.75], [1.49, 10.51, 7.64], [3.38, 3.54, 0.88], [9.44, 10.01, 3.03], [4.57, 7.1, 5.19], [3.59, 0.89, 1.13], [2.56, 1.32, 9.85], [3.76, 9.51, 8.72], [6.03, 5.7, 8.12], [10.72, 5.39, 9.68], [10.66, 0.07, 5.16], [5.31, 0.28, 10.11], [9.94, 10.13, 8.71], [1.35, 3.63, 10.2], [3.14, 5.56, 9.76], [9.53, 3.54, 7.91], [6.47, 2.37, 6.26], [4.21, 4.44, 6.51], [9.88, 8.71, 6.04], [10.0, 9.62, 0.55], [2.48, 7.5, 7.42], [5.08, 9.21, 3.03], [1.82, 6.83, 1.53], [7.28, 9.39, 1.36], [7.49, 6.7, 0.97], [5.19, 2.97, 9.59]], "Sc": [[8.89, 8.22, 1.97], [2.9, 9.39, 6.74], [10.56, 3.12, 3.06], [7.6, 0.18, 2.84], [7.99, 2.91, 1.25], [4.06, 4.18, 2.67], [8.8, 7.03, 5.37], [9.04, 5.94, 10.78]]}}, "density": {"method": "The volume that VASP's r²SCAN+rVV10 gave after the learned potential's quench.", "known_error": "It was 4% from the measured density (root mean square) in 45 oxide glasses and dense films.", "g_per_cm3": 7.74}, "thermal_conductivity": {"method": "Calculated by the harmonic theory of Allen and Feldman, in r²SCAN+rVV10 without spin, by our plane-wave PAW DFT code. That relaxed the cell's atoms again at its volume, to 0.003 eV/Å, and found its force constants by perturbation theory, at 500 eV and Γ. They were interpolated to 4×4×4 wavevectors, with the long-ranged forces of the Born charges. A mode's diffusivity sums its couplings to the others by the heat flux, and we gave that sum's delta function a Gaussian's standard deviation of 1 meV, which is four spacings of the lower half of the modes. The modes have Bose–Einstein statistics, and the structure is frozen at every temperature. Anharmonicity, the long free paths of sound waves, any electrons' heat and a film's interfaces are left out.", "known_error": "It usually reads low, and it failed its check on films. For about 55 bulk oxide glasses at room temperature, it gave a median 0.8 of the measured value, and 0.65 to 1.1 for eight in ten. About a quarter of those were measured as diffusivities, which we multiplied by our own heat capacities. For 19 oxide and nitride films the median was 0.8 too, but that range was 0.5 to 1.6, and it predicted the changes between one laboratory's films no better than assuming none. In–Zn and In–Ga–Zn oxides read 0.45 to 0.75, and no oxide of Hf or Zr could be checked. Other temperatures are nearly unchecked, and the cold values can be much lower still, as Si₃N₄'s was at 100 K.", "at_300_k_w_per_m_k": 0.799, "along_x_y_and_z_at_300_k_w_per_m_k": [0.754, 0.866, 0.779], "by_temperature_w_per_m_k": {"100 K": 0.409, "150 K": 0.559, "200 K": 0.669, "250 K": 0.746, "300 K": 0.799, "400 K": 0.864, "500 K": 0.9, "600 K": 0.92}}, "dielectric_response": {"method": "Perturbation theory in r²SCAN+rVV10 by our DFT code, on a shifted 2×2×2 mesh, with the ions' part from the harmonic modes at Γ. One soft mode can dominate that part in a cell.", "known_error": "These weren't themselves checked against measurements. In 356 oxide cells both constants were a median 2% above those of a method in VASP, whose static constant erred by about 25% against measured oxides. That one was 1.6 to 1.8 times too high for five of nine films with much La or Zr, and only 0.4 to 0.6 of the four highest measured constants, those of Nb₂O₅, SrTa₂O₆, LaLuO₃ and a bismuth borate.", "electronic_dielectric_constant": 4.97, "static_dielectric_constant": 26.6, "mean_born_charges_e": {"Hf": 4.76, "La": 4.28, "N": -3.22, "O": -2.63, "Sc": 3.69}}, "notes_on_the_results": {"remarks": ["2 of the 6 melts showed Bragg peaks at first, and ended amorphous only when cooled again, faster."]}, "run_times": ["r²SCAN+rVV10 relaxation, perturbation theory with a field and Allen–Feldman sums in our DFT code (99 atoms): 1,000 s on 16 vCPUs (AMD EPYC)."]}